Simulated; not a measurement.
{"formula": "Ti8Co2PdSb4", "space_group": "I-42m", "property": "altermagnetism and spin splitting", "method": {"name": "r²SCAN", "program": "dft", "known_error": "Its classing of a given order agreed with a second analysis for all 137 antiferromagnets in our tests, so it is as sure as the calculated order and structure."}, "notes": ["The values leave out spin–orbit coupling.", "The remaining notes are on the crystal's structure and ground state.", "r²SCAN puts the magnetic metals Cr, Fe and Co too low in energy beside many of their compounds, so one that has been made can seem unstable, most of all where that element is among its competing phases."], "caution": "Some of these results are doubtful; see the notes after them.", "values": {"is_altermagnet": false, "largest_spin_moment_within_a_sphere_μB": 0.34, "best_other_order_less_best_altermagnet_meV_per_magnetic_atom": -2.9}, "structure": {"cell": {"a": 10.351, "c": 4.93}, "sites": [["Ti", "16j", 0.0774, 0.301, 0.2453], ["Co", "4c", 0, 0.5, 0], ["Pd", "2a", 0, 0, 0], ["Sb", "8i", 0.1519, 0.1519, 0.7202]], "relaxed_in": "r²SCAN", "starting_structure": "a calculated one, made by putting other elements into a structure from the Materials Project or the Crystallography Open Database and relaxing it with the learned potential PET-OMat"}, "ground_state": {"method": "r²SCAN", "program": "dft", "energy_above_hull_meV_per_atom": 55, "magnetic_order": "antiferromagnetic"}, "notes_on_the_results": {"notes": ["In the calculated order, spins are parallel out to 2.98 Å, and opposed in all of the Ti–Ti pairs at 3.04 Å and in all at 3.13 Å. The real crystal's pattern can be another.", "It isn't an altermagnet, since a translation takes one spin's atoms to the other's, which makes the two spins' bands the same at every k-point. Of the orders that were searched, the best altermagnet lies within 4 meV per Ti of it, which is too close to rank. That compares the best order of each sort on the structure and k-points of the search's rougher runs, and so leaves out what each gains by relaxing.", "The remaining notes are on the crystal's structure and ground state.", "DFT often gives a metal weak moments that the real one lacks, so this one's may not be real."]}}